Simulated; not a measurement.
{"formula": "AcZrAsO2", "space_group": "Cmcm", "property": "optical response and colour of a metal", "method": {"name": "r²SCAN", "program": "dft", "known_error": "In our tests on 21 metals, its reflectance near 633 nm missed the measured one by 4 percentage points in the median, but by 19 to 28 in copper, TiN and AuAl₂, and in an earlier test by 38 in VN."}, "notes": ["The spectrum is that of independent particles, without local fields or spin–orbit coupling. The free electrons' damping isn't calculated, but taken as 0.1 eV. The transitions between bands are smeared by 0.1 eV, and their lifetimes, which would smooth peaks and dips, are left out.", "A reflectance is a flat surface's at normal incidence, and the colour is that of its mirror reflection in daylight. They and ε are means over polarisations. The film is free-standing and has that mean ε, and the sunlight is AM1.5G. The sphere is far smaller than the wavelength, and a value for a range is a mean over photon energy. The dip is the lowest clear local minimum from 390 to 750 nm, and its place is only rough.", "The remaining notes are on the crystal's structure and ground state.", "The ground state's two gaps alone don't show whether spin–orbit coupling has inverted the bands."], "caution": "Some of these results are doubtful; see the notes after them.", "values": {"unscreened_plasma_energy_of_free_electrons_eV": null, "polarisation_of_plasmon_and_onset": "none, as they are those of the mean ε", "lowest_plasmon_eV": null, "interband_onset_eV": null, "reflectance_percent": {"450 nm": 25, "550 nm": 25, "633 nm": 25, "650 nm": 26}, "permittivity_at_633_nm": {"ε1": 6.4, "ε2": 3.8}, "dip_in_reflectance": {"wavelength_nm": 550, "reflectance_percent": 25}, "interband_ε2": {"0.5 eV": 12, "0.75 eV": 8.5, "1 eV": 5.7, "1.25 eV": 4.2, "1.5 eV": 3.4, "2 eV": 3.7, "3 eV": 3.2, "5 eV": 6.6}, "colour_CIELAB": {"L*": 57, "a*": 1, "b*": -1, "C*": 2}, "sunlight_absorbed_by_an_opaque_piece_percent": 73, "daylight_through_a_10_nm_film_percent": 66, "width_of_hyperbolic_range_eV": 0.0, "absorption_of_a_small_sphere_in_water_um2_per_um3": {"400 to 700 nm": 6.7, "700 to 1350 nm": 4.3}, "mean_interband_ε2_from_800_to_2500_nm": 6.3}, "structure": {"cell": {"a": 3.956, "b": 12.41, "c": 7.466}, "sites": [["Ac", "4c", 0, 0.272, 0.25], ["Zr", "4a", 0, 0, 0], ["As", "4c", 0, 0.5407, 0.25], ["O", "8f", 0, 0.1613, 0.552]], "relaxed_in": "r²SCAN", "starting_structure": "a calculated one from the Alexandria database"}, "ground_state": {"method": "r²SCAN", "program": "dft", "energy_above_hull_meV_per_atom": 28, "magnetic_order": "none"}, "notes_on_the_results": {"notes": ["In this method it is a semimetal, whose few free carriers depend on how the Fermi level is smeared. Their plasma energy comes out about 0.5 eV (0.5 along a, 0.0 along b and 0.6 along c), which is too rough to count as a value, and the plasmon gets none either.", "Up to 8 eV, the mean ε₂ of the transitions between bands has local peaks of 5.1 at 1.8 eV, 9.6 at 4.0 eV and 8.1 at 6.2 eV. It is already over 1 at 0.3 eV, the lowest energy that is looked at, so no onset is given.", "At 633 nm, depending on the polarisation, it reflects 25% along a, 22% along b and 28% along c, a contrast of 6 points.", "The absorption of a small sphere of it in water has no strong, clear peak between 0.5 and 5 eV, but rises to 48 μm² per μm³ by 5 eV. The sphere's plasmon needs ε₁ near −3.5 and a small ε₂.", "From 6.71 eV to 8 eV, the highest that is looked at, ε₁ is negative for one polarisation and positive for another, and that is the widest of several such stretches. But to count as hyperbolic it has to be larger in size than ε₂ in both, and no such range is 0.05 eV wide. Within that stretch it comes nearest at 7.24 eV, where ε is 0.67 + 4.4i along a, −1.7 + 6.9i along b and 1.4 + 4.0i along c.", "The remaining notes are on the crystal's structure and ground state.", "The ground state's bands, in r²SCAN, touch or overlap only slightly, and that functional can close a real gap."]}, "run_times": {"this_property": ["r²SCAN single point with independent-particle optics (10 atoms, 162 k-points, 88 empty bands, k·p interpolation between the k-points): 48 min on 4 vCPUs (Intel Xeon)."]}}